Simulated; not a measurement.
{"material": "amorphous HfSiO₄", "defect": "Ge in place of Si", "method": "These results are calculated by density functional theory, in the hybrid HSE06 unless a key names another functional. The film is modelled by 6 periodic cells, with no surface, which were chosen from 8 for a low energy, a wide gap and few dangling bonds. First the learned potential PET-MAD-S 1.6 quenched them from the melt at about 70 K/ps, with springs to keep hot anions from pairing. r²SCAN then aged each by keeping whichever of over 100 local disturbances lowered it, and r²SCAN+rVV10 relaxed it to zero stress. Plain r²SCAN then relaxed its atoms once more. Each site is a random Si atom of a cell. The film only relaxes about the defect, and isn't melted or annealed with it, so an impurity that was there during growth may be bonded otherwise. Our plane-wave PAW DFT code relaxed each charge at fixed volume and spin, first in r²SCAN (500 eV) from distorted starts and from the neighbouring charges' structures, and then in HSE06 (450 eV) from the best of those, at Γ. Spin–orbit coupling and zero-point motion are left out. Charged cells have Kumagai and Oba's correction, and vertical levels that of Gake et al., both in our own code, with the film's dielectric constants from perturbation theory in r²SCAN, at Γ in one to three of its cells.", "known_error": "In our tests, mostly on vacancies, H and main-group guests in oxides and nitrides, a site's thermodynamic level in HSE06 moved by 0.05 eV in VASP at the same structures (root mean square), by 0.2 in a cell four times as large, and by 0.2 with 60% more starts, which moved a mean of six sites by 0.1. Most hardly moved, and a few by 1 eV or more. Those starts moved HSE06's vertical levels by 0.4 eV, and formation energies in both HSE06 and r²SCAN by 0.2, apart from two sites in Si₃N₄. Where we compared them, HSE06's gaps of such cells lay from about 1.5 eV under measured ones (SiO₂ and AlN) to about 1 over (Nb₂O₅), so whether a level near an edge is in a real film's gap isn't settled.", "check_against_measurements": "In HSE06, eleven vertical levels in amorphous oxides were 0.9 eV from measured absorption, photoemission and detrapping energies (root mean square), which misses our bar of 0.6, though an absorption also has the attraction that these leave out. The error in a change was 1.2 eV, against 2.1 for predicting none. HSE06's thermodynamic levels in two silicate glasses failed against redox potentials in melts: under 80% of pairs were in order, and changes were worse than predicting none. A melt compensates each charge and these cells don't, and the errors follow the defect's charge, by about 1 eV for each unit.", "definitions": "A level is the Fermi level at which two relaxed charges are equal in energy, whatever barrier lies between them. A vertical level keeps the atoms of its first charge, and has no attraction between electron and hole. Each method's edges are its own highest filled and lowest empty levels of the same cell with nothing added. They can be tail states, and they and the film's own traps can lie on the miscoordinated atoms that a fast quench leaves. U is the level at which a charge gains an electron less that at which it loses one. It is given only at sites where every carrier is on or beside the defect, and the spin on the Ge changes in both steps with no bond between anions made or broken, so its mean needn't be the difference of the mean levels. A carrier counts as spread if under about half of it lies in a sphere of 15 atoms' volume. So small a cell can't hold a shallow, hydrogen-like state. A state with no unpaired electron is spin-restricted. Each method has its own state of each charge, which is the lowest that it found, except that one with a spread carrier has to be 0.7 eV lower to count, and one with a carrier trapped elsewhere 0.5 eV. Charges that weren't tried can be lower, as the film itself can trap further carriers. A bond is any contact within 0.45 Å of the covalent radii's sum that no third atom bridges at over 80°. Formation energies have the Fermi level at the method's own valence edge, and exchange atoms with Ge and Si. They leave out what the glass itself gained, where undoing the defect shows a gain. If the Ge held all the change, its formal valence would be the charge plus 4. An atom's spin or share is that in its Voronoi cell.", "charges_tried": ["+1", "0", "−1", "−2"], "site": "4 of 6", "place_angstrom": [6.72, 6.18, 1.47], "bonds_of_the_Si_that_was_there_in_r2scan": "O at 1.58, O at 1.62, O at 1.62, O at 1.65 Å", "the_host_cells_atoms_by_number_of_bonds_in_r2scan": {"Hf": {"5": 4, "6": 9, "7": 5}, "O": {"2": 37, "3": 33, "4": 2}, "Si": {"4": 18}}, "structure_before_relaxing_made_from_the_r2scan_host": {"lattice_angstrom": [[11.671, 0.136, -0.065], [0.136, 11.793, 0.113], [-0.066, 0.114, 11.023]], "positions_angstrom": {"Hf1": [11.41, 11.2, 8.56], "Hf2": [4.65, 9.94, 5.41], "Hf3": [6.62, 8.73, 2.95], "Hf4": [5.67, 0.86, 3.98], "Hf5": [9.27, 8.8, 1.05], "Hf6": [10.23, 3.2, 1.16], "Hf7": [3.83, 8.27, 1.97], "Hf8": [5.29, 6.45, 5.55], "Hf9": [5.61, 5.52, 9.22], "Hf10": [6.31, 8.98, 8.08], "Hf11": [10.28, 2.3, 8.36], "Hf12": [6.39, 11.01, 0.47], "Hf13": [8.24, 10.66, 5.15], "Hf14": [5.71, 2.35, 0.66], "Hf15": [7.97, 11.83, 8.65], "Hf16": [9.15, 7.39, 5.7], "Hf17": [7.79, 4.68, 6.71], "Hf18": [9.25, 2.15, 4.93], "O19": [7.54, 10.64, 6.95], "O20": [0.67, 1.09, 8.43], "O21": [11.48, 3.58, 7.49], "O22": [1.17, 6.86, 9.68], "O23": [1.81, 2.32, 6.34], "O24": [0.93, 4.69, 5.54], "O25": [10.71, 7.82, 8.32], "O26": [3.38, 10.98, 4.02], "O27": [9.76, 3.53, 10.1], "O28": [8.96, 8.13, 10.3], "O29": [9.8, 1.26, 1.34], "O30": [9.29, 5.88, 3.7], "O31": [0.27, 10.84, 6.74], "O32": [4.72, 10.29, 7.57], "O33": [9.98, 5.2, 1.3], "O34": [6.14, 0.87, 2.03], "O35": [3.28, 0.73, 7.89], "O36": [2.2, 9.01, 2.75], "O37": [5.1, 0.8, 10.74], "O38": [0.75, 9.47, 9.25], "O39": [7.55, 3.04, 0.27], "O40": [1.28, 7.79, 7.23], "O41": [2.63, 3.85, 2.88], "O42": [7.49, 4.55, 8.91], "O43": [5.82, 8.44, 6.19], "O44": [0.48, 3.04, 1.47], "O45": [7.77, 3.82, 4.8], "O46": [8.24, 8.19, 7.69], "O47": [6.71, 10.28, 9.63], "O48": [8.19, 11.91, 10.83], "O49": [2.85, 3.02, 0.34], "O50": [10.01, 11.86, 4.85], "O51": [3.21, 7.4, 0.32], "O52": [4.95, 3.49, 9.88], "O53": [6.02, 0.78, 8.04], "O54": [11.15, 2.63, 5.03], "O55": [9.58, 10.19, 8.83], "O56": [1.72, 5.28, 0.78], "O57": [2.62, 9.2, 5.48], "O58": [9.0, 2.96, 6.75], "O59": [11.02, 7.04, 5.2], "O60": [4.76, 8.36, 3.94], "O61": [8.16, 2.05, 8.95], "O62": [5.77, 5.23, 7.15], "O63": [3.35, 5.34, 9.81], "O64": [4.64, 2.51, 4.15], "O65": [10.49, 0.72, 9.95], "O66": [5.55, 7.44, 8.97], "O67": [5.17, 9.63, 1.46], "O68": [9.67, 0.57, 7.51], "O69": [6.45, 5.68, 0.0], "O70": [5.45, 6.95, 2.13], "O71": [7.2, 4.95, 2.42], "O72": [1.85, 6.92, 4.72], "O73": [10.32, 10.45, 0.78], "O74": [4.59, 5.15, 4.21], "O75": [0.56, 10.4, 4.23], "O76": [7.75, 9.99, 1.79], "O77": [9.26, 3.27, 3.03], "O78": [0.17, 5.55, 3.18], "O79": [9.28, 5.81, 6.89], "O80": [6.27, 10.54, 4.17], "O81": [7.31, 6.32, 5.37], "O82": [7.77, 7.42, 1.72], "O83": [2.49, 3.04, 8.75], "O84": [10.49, 7.73, 2.14], "O85": [10.0, 9.55, 5.61], "O86": [8.04, 8.71, 4.37], "O87": [7.51, 0.94, 4.7], "O88": [4.97, 3.69, 1.9], "O89": [4.8, 0.22, 5.76], "O90": [3.67, 6.99, 6.59], "Si91": [9.37, 8.56, 8.81], "Si92": [3.33, 3.66, 9.94], "Si93": [0.61, 7.98, 8.66], "Si94": [10.43, 6.18, 2.49], "Si95": [9.82, 11.92, 0.34], "Si96": [11.12, 10.73, 5.34], "Si97": [4.7, 0.16, 7.4], "Si98": [4.22, 3.85, 3.33], "Si99": [2.11, 9.98, 4.02], "Si100": [0.49, 3.26, 6.1], "Si101": [2.05, 1.76, 7.84], "Si102": [0.53, 5.99, 4.7], "Si103": [2.3, 6.34, 10.68], "Si104": [8.12, 3.38, 9.85], "Si105": [1.89, 3.8, 1.45], "Si106": [8.33, 4.56, 3.47], "Si107": [2.34, 7.66, 6.06], "Ge108": [6.72, 6.18, 1.47]}}, "gap_in_hse06_ev": 5.93, "gap_in_r2scan_ev": 4.77, "levels": [{"charges": "+1/0", "above_valence_edge_in_hse06_ev": 0.89, "below_conduction_edge_in_hse06_ev": 5.05, "above_valence_edge_in_r2scan_ev": 0.17, "notes_on_hse06": ["Here a carrier lies mainly on the film's atoms beyond the defect's first neighbours at charge +1, in a trap that the film has anyway or that the defect made."]}, {"charges": "0/−1", "above_valence_edge_in_hse06_ev": 5.01, "below_conduction_edge_in_hse06_ev": 0.93, "above_valence_edge_in_r2scan_ev": 4.05}, {"charges": "−1/−2", "above_valence_edge_in_hse06_ev": 3.66, "below_conduction_edge_in_hse06_ev": 2.27, "above_valence_edge_in_r2scan_ev": 2.83}, {"charges": "0/−2", "above_valence_edge_in_hse06_ev": 4.33, "below_conduction_edge_in_hse06_ev": 1.6, "above_valence_edge_in_r2scan_ev": 3.44}], "vertical_levels": [{"from_charge": "−1", "to_charge": "0", "above_valence_edge_in_hse06_ev": 2.11, "below_conduction_edge_in_hse06_ev": 3.83}, {"from_charge": "−1", "to_charge": "−2", "above_valence_edge_in_hse06_ev": 5.74, "below_conduction_edge_in_hse06_ev": 0.2}, {"from_charge": "−2", "to_charge": "−1", "above_valence_edge_in_hse06_ev": 1.1, "below_conduction_edge_in_hse06_ev": 4.83}], "u_by_charge_in_hse06_ev": {"−1": -1.34}, "states_in_hse06": [{"charge": "+1", "unpaired_electrons": 1, "carriers": "some trapped elsewhere in the film", "lowest_of_the_charges_tried_at_fermi_levels": "below 0.89 eV", "formation_energy_in_r2scan_ev": 3.79, "correction_included_in_hse06_ev": 0.24, "bonds_of_the_added_Ge": "O at 1.68, O at 1.72, O at 1.74, O at 1.76 Å", "atoms_with_most_spin": [{"atom": "O37", "spin": 0.78, "from_the_added_atom_angstrom": 5.9, "bonds": "Hf at 2.09, Hf at 2.11 Å"}, {"atom": "O34", "spin": 0.21, "from_the_added_atom_angstrom": 5.3, "bonds": "Hf at 2.10, Hf at 2.10, Hf at 2.31 Å"}], "other_minima": [{"uncorrected_energy_over_this_in_hse06_ev": 0.61, "unpaired_electrons": 1, "carriers": "on or beside the defect"}, {"uncorrected_energy_over_this_in_hse06_ev": 0.64, "unpaired_electrons": 1}], "unpaired_electrons_tried_in_either_method": [1], "starts": {"HSE06": 4, "r²SCAN": 10}, "largest_force_ev_per_angstrom": 0.037, "relaxed_positions_of_atoms_that_moved_over_0.15_angstrom": {"Hf14": [5.55, 2.51, 0.63], "O34": [5.88, 0.84, 1.86], "O37": [4.93, 0.76, 10.85], "O39": [7.39, 2.99, 0.2], "O44": [0.57, 2.92, 1.4], "O49": [3.01, 3.0, 0.36], "O53": [5.96, 0.73, 8.2], "O69": [6.31, 5.57, -0.1], "O71": [7.32, 4.78, 2.37], "O88": [5.0, 3.83, 1.94]}}, {"charge": "0", "unpaired_electrons": 0, "lowest_of_the_charges_tried_at_fermi_levels": "above 0.89 eV and below 4.33 eV", "formation_energy_in_r2scan_ev": 3.96, "bonds_of_the_added_Ge": "O at 1.68, O at 1.73, O at 1.74, O at 1.76 Å", "unpaired_electrons_tried_in_either_method": [0], "starts": {"HSE06": 1, "r²SCAN": 10}, "largest_force_ev_per_angstrom": 0.046, "relaxed_positions_of_atoms_that_moved_over_0.15_angstrom": {"O71": [7.24, 4.8, 2.44]}}, {"charge": "−1", "unpaired_electrons": 1, "carriers": "on or beside the defect", "formation_energy_in_r2scan_ev": 8.01, "correction_included_in_hse06_ev": 0.13, "bonds_of_the_added_Ge": "O at 1.75, O at 1.81, O at 1.90, O at 2.01 Å", "atoms_with_most_spin": [{"atom": "Ge108", "spin": 0.53}, {"atom": "O88", "spin": 0.13, "from_the_added_atom_angstrom": 2.0, "bonds": "Si at 1.66, Ge at 2.01, Hf at 2.23 Å"}, {"atom": "O82", "spin": 0.1, "from_the_added_atom_angstrom": 1.9, "bonds": "Ge at 1.90, Hf at 2.04, Hf at 2.07 Å"}], "unpaired_electrons_tried_in_either_method": [1], "starts": {"HSE06": 1, "r²SCAN": 15}, "largest_force_ev_per_angstrom": 0.034, "relaxed_positions_of_atoms_that_moved_over_0.15_angstrom": {"Hf2": [4.48, 10.26, 5.17], "Hf3": [6.52, 8.91, 2.96], "Hf4": [6.0, 1.24, 3.95], "Hf5": [9.14, 8.68, 1.12], "Hf6": [10.49, 2.93, 1.43], "Hf7": [3.77, 8.5, 1.71], "Hf8": [5.28, 6.36, 6.02], "Hf10": [6.17, 9.1, 7.86], "Hf11": [10.45, 2.31, 8.61], "Hf12": [6.43, 11.17, 0.44], "Hf14": [5.74, 2.52, 1.12], "Hf16": [8.95, 7.49, 5.87], "Hf17": [7.96, 4.69, 6.94], "Hf18": [9.49, 1.95, 5.52], "O21": [11.7, 3.69, 7.92], "O22": [1.19, 6.8, 9.49], "O23": [2.03, 2.74, 6.65], "O24": [0.62, 4.85, 5.75], "O26": [2.89, 11.14, 4.24], "O27": [9.84, 3.29, 10.32], "O28": [8.81, 8.23, 10.31], "O29": [9.94, 1.04, 1.28], "O30": [8.71, 5.35, 3.27], "O32": [4.73, 10.54, 7.31], "O33": [9.96, 4.82, 1.15], "O34": [6.25, 0.72, 2.07], "O35": [3.39, 0.86, 7.86], "O36": [2.12, 9.2, 2.52], "O37": [5.27, 1.12, 10.87], "O38": [0.82, 9.44, 9.11], "O39": [7.51, 3.08, 0.42], "O40": [1.08, 7.77, 7.04], "O41": [2.72, 4.37, 2.92], "O42": [7.63, 4.56, 9.14], "O43": [5.51, 8.52, 5.98], "O44": [0.76, 2.9, 1.66], "O45": [8.15, 3.64, 5.17], "O46": [8.13, 8.29, 7.75], "O47": [6.59, 10.39, 9.46], "O48": [8.29, 11.75, 10.75], "O49": [3.19, 3.13, 0.66], "O51": [3.08, 7.38, 0.23], "O52": [5.09, 3.61, 10.07], "O53": [6.1, 0.94, 7.86], "O54": [11.35, 2.52, 5.53], "O56": [1.61, 5.18, 0.62], "O57": [2.58, 9.01, 5.28], "O58": [9.26, 3.13, 7.18], "O59": [10.52, 6.9, 4.9], "O60": [4.57, 9.12, 3.54], "O61": [8.2, 1.99, 9.12], "O62": [5.86, 4.87, 7.27], "O64": [4.57, 2.56, 3.24], "O65": [10.61, 0.55, 9.92], "O66": [5.52, 7.25, 8.29], "O67": [5.14, 9.75, 1.05], "O68": [9.71, 0.7, 7.39], "O69": [6.2, 6.23, -0.11], "O70": [5.2, 7.2, 2.36], "O71": [6.99, 3.02, 3.02], "O72": [1.42, 6.91, 4.54], "O73": [10.35, 10.24, 0.77], "O74": [4.82, 5.07, 4.48], "O75": [0.33, 10.0, 4.16], "O77": [9.61, 2.87, 3.3], "O78": [-0.23, 5.18, 3.24], "O79": [9.32, 5.97, 7.11], "O80": [6.3, 10.83, 4.22], "O81": [7.3, 6.32, 5.63], "O82": [7.57, 7.55, 1.87], "O83": [2.52, 2.83, 9.22], "O84": [10.24, 7.35, 2.04], "O85": [9.9, 9.49, 5.75], "O86": [7.88, 8.78, 4.44], "O87": [7.68, 1.0, 4.99], "O88": [5.12, 4.54, 1.82], "O89": [4.77, 0.62, 5.56], "O90": [3.36, 6.69, 6.37], "Si92": [3.49, 3.66, 10.15], "Si94": [10.07, 5.8, 2.41], "Si95": [9.91, 11.7, 0.29], "Si96": [11.07, 10.56, 5.32], "Si97": [4.77, 0.39, 7.19], "Si98": [4.33, 4.19, 3.24], "Si99": [1.93, 9.89, 3.96], "Si100": [0.56, 3.42, 6.47], "Si101": [2.14, 1.85, 8.0], "Si102": [0.16, 5.91, 4.64], "Si104": [8.19, 3.31, 10.05], "Si105": [2.01, 3.9, 1.55], "Si106": [8.28, 3.8, 3.57], "Si107": [2.13, 7.53, 5.85], "Ge108": [6.41, 6.07, 1.62]}}, {"charge": "−2", "unpaired_electrons": 0, "carriers": "on or beside the defect", "lowest_of_the_charges_tried_at_fermi_levels": "above 4.33 eV", "formation_energy_in_r2scan_ev": 10.84, "correction_included_in_hse06_ev": 0.47, "bonds_of_the_added_Ge": "O at 1.76, O at 1.83, O at 1.90, Si at 2.62 Å", "other_minima": [{"uncorrected_energy_over_this_in_hse06_ev": 0.29, "unpaired_electrons": 0}], "unpaired_electrons_tried_in_either_method": [0, 2], "starts": {"HSE06": 2, "r²SCAN": 20}, "largest_force_ev_per_angstrom": 0.036, "relaxed_positions_of_atoms_that_moved_over_0.15_angstrom": {"Hf2": [4.58, 10.15, 5.25], "Hf4": [5.89, 1.22, 3.95], "Hf6": [10.24, 3.07, 1.25], "Hf8": [5.23, 6.35, 5.81], "Hf9": [5.68, 5.54, 9.4], "Hf14": [5.91, 2.5, 0.99], "Hf16": [9.01, 7.45, 5.79], "Hf18": [9.33, 2.16, 5.06], "O21": [11.58, 3.63, 7.66], "O22": [1.2, 6.82, 9.53], "O23": [1.93, 2.54, 6.47], "O24": [0.75, 4.77, 5.62], "O26": [3.08, 11.07, 4.18], "O29": [9.87, 1.11, 1.31], "O30": [8.95, 5.56, 3.53], "O32": [4.73, 10.45, 7.42], "O33": [9.84, 5.03, 1.2], "O34": [5.96, 0.68, 2.05], "O37": [5.48, 1.09, 10.73], "O39": [7.72, 3.09, 0.37], "O40": [1.09, 7.77, 7.08], "O41": [2.56, 4.14, 2.89], "O43": [5.54, 8.43, 6.15], "O45": [7.8, 3.78, 4.95], "O48": [8.29, 11.8, 10.77], "O52": [5.03, 3.58, 10.1], "O53": [6.07, 0.9, 7.91], "O54": [11.25, 2.53, 5.25], "O56": [1.56, 5.27, 0.67], "O57": [2.6, 9.07, 5.4], "O58": [9.11, 3.03, 6.87], "O59": [10.74, 7.0, 5.01], "O60": [4.67, 8.81, 3.73], "O62": [5.77, 5.1, 7.29], "O64": [4.42, 2.55, 3.89], "O65": [10.61, 0.61, 9.95], "O67": [5.17, 9.67, 1.22], "O70": [5.35, 7.04, 2.32], "O71": [6.9, 2.87, 2.88], "O72": [1.61, 6.91, 4.59], "O73": [10.35, 10.3, 0.78], "O75": [0.43, 10.15, 4.19], "O77": [9.35, 3.11, 3.13], "O78": [-0.09, 5.34, 3.19], "O80": [6.32, 10.74, 4.21], "O81": [7.25, 6.35, 5.55], "O82": [7.7, 7.47, 1.89], "O83": [2.57, 2.97, 8.95], "O84": [10.36, 7.5, 2.1], "O86": [7.92, 8.76, 4.45], "O87": [7.63, 0.98, 4.94], "O88": [4.9, 4.11, 1.83], "O89": [4.82, 0.45, 5.63], "O90": [3.42, 6.77, 6.53], "Si92": [3.42, 3.66, 10.1], "Si94": [10.15, 5.95, 2.48], "Si95": [9.9, 11.76, 0.31], "Si97": [4.76, 0.31, 7.26], "Si98": [4.16, 4.01, 3.28], "Si100": [0.52, 3.32, 6.24], "Si102": [0.3, 5.95, 4.63], "Si106": [7.96, 4.14, 3.34], "Si107": [2.2, 7.57, 5.95], "Ge108": [6.68, 5.87, 1.85]}}]}